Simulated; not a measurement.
{"formula": "GeVO4", "space_group": "Cmmm", "property": "surface energy and band edges", "of": {"face": "(1 1 0)", "terminations": ["O, with Ge at 0.87 Å beneath it as cut", "O, with V at 0.89 Å beneath it as cut"]}, "method": {"name": "r²SCAN+U (U = 1 eV on V) on a slab, with HSE06 for the band edges that are marked so", "program": "dft", "known_error": "Magnets with a gap are untested, and on ten faces of other crystals ionisation energies were on average 0.8 eV too low in r²SCAN and 0.4 eV off in HSE06, and up to 1.7 and 1.1 too low. No slab in those tests had a U."}, "notes": ["The slab was started in the crystal's magnetic order, and no other was tried at the face.", "The band edges are the crystal's own, and leave out the face's states in the gap, which either side may hold.", "The moments are sizes, for each element's outermost atoms, however deep those lie. Each is within a sphere whose radius is about 0.4 of its atom's shortest bond, so a change in that bond at the face changes the value by that alone.", "The cut breaks 7.7 Ge–O (1.87 Å) and 7.7 V–O (1.91 Å) bonds per nm², for the two new faces together.", "The slab's two sides differ, so its energy and stress are their means, and any pair of numbers is in the order of the terminations.", "The slab is bare and stoichiometric. A learned potential (PET-OMat) chose its cut and starting positions, from which r²SCAN+U relaxed it, with its middle held. A reconstruction may have been missed.", "The remaining notes are on the crystal's structure and ground state.", "r²SCAN+U can choose the wrong magnetic order, or give one to a crystal that really has none.", "A U can give moments to a compound with one d electron that really has none, as it does the metal SrVO₃, and VO₂, whose ions really pair."], "caution": "Some of these results are doubtful; see the notes after them.", "structure": {"cell": {"a": 6.269, "b": 6.276, "c": 2.913}, "sites": [["Ge", "2a", 0, 0, 0], ["V", "2c", 0.5, 0, 0.5], ["O", "4g", 0.2986, 0, 0], ["O", "4j", 0, 0.1958, 0.5]], "relaxed_in": "r²SCAN+U (U = 1 eV on V)", "starting_structure": "a calculated one from the Open Quantum Materials Database", "slab": {"atoms": 60, "thickness_A": 22.2, "surface_cell": {"a": 5.31, "b": 5.31, "gamma": 113.4}}}, "values": {"mean_surface_energy_J_per_m2": 1.18, "ionisation_energy_eV": [7.73, 6.85], "electron_affinity_eV": [6.38, 5.5], "ionisation_energy_hse06_eV": [8.9, 8.02], "electron_affinity_hse06_eV": [5.93, 5.05], "filled_surface_states_above_valence_top_eV": 0.35, "mean_tensile_surface_stress_averaged_over_directions_N_per_m": 1.8, "outer_atoms_move_out_from_slab_middle_A": [{"O": 0.13}, {"O": 0.07}], "moment_within_spheres_of_topmost_atoms_μB": [{"V": 0.78}, {"V": 0.7}], "their_moment_within_spheres_in_the_crystal_μB": [{"V": 0.79}, {"V": 0.79}]}, "ground_state": {"method": "r²SCAN+U", "program": "dft", "energy_above_hull_meV_per_atom": 6, "magnetic_order": "antiferromagnetic"}, "notes_on_the_results": {"notes": ["In HSE06 the crystal and the slab may have their open shells in different states, so its band edges are less sure.", "In the slab's middle, the orbitals that have a U started from the crystal's own filling. Near its faces they went on from a thinner slab's, which had started from that too. The free atoms were slightly shaken. Some or all of the outer V ions ended in another filling than the crystal's. The outer ions' other fillings weren't searched, and one may lie lower."]}, "run_times": {"this_property": ["The learned potential PET-OMat, first guess at the structure, which DFT may not use (12 atoms): 8 s on 4 vCPUs (Intel Xeon).", "The learned potential PET-OMat, screening and relaxations of candidate slabs, 3 runs (at most 96 atoms): from 63 s (1 face) to 5.0 min (13 faces) on 16 vCPUs (AMD EPYC), summing to 8.0 min.", "r²SCAN+U relaxation in a fixed cell, 10 runs (spin-polarised): from 14 s (12 atoms, 128 k-points, 5 steps) to 3.7 min (72 atoms, 16 k-points, cell with vacuum, 8 steps) on 16 vCPUs (AMD EPYC), summing to 16 min.", "r²SCAN+U single point, 5 runs (12 atoms, spin-polarised): from 6 s (128 k-points) to 26 s (288 k-points) on 4 vCPUs (AMD EPYC), summing to 68 s.", "r²SCAN+U single point, 10 runs (spin-polarised, cell with vacuum): from 20 s (48 atoms, 6 k-points) to 2.5 min (60 atoms, 36 k-points) on 16 vCPUs (AMD EPYC), summing to 12 min.", "r²SCAN+U single point with band energies, 3 runs (spin-polarised, cell with vacuum): from 3.4 min (72 atoms, 16 k-points, bands at 29 k-points) to 5.2 min (72 atoms, 25 k-points, bands at 29 k-points) on 16 vCPUs (AMD EPYC), summing to 12 min.", "r²SCAN+U single point with band energies (12 atoms, 4×4×4 k-mesh, bands at 1 k-point, spin-polarised): 9 s on 4 vCPUs (AMD EPYC).", "HSE06 single point with band energies (12 atoms, 4×4×4 k-mesh, bands at 3 k-points, spin-polarised): 22 s on 16 vCPUs (AMD EPYC).", "HSE06 single point, 3 runs (spin-polarised, cell with vacuum): from 29 min (48 atoms, 6 k-points) to 62 min (48 atoms, 9 k-points) on 16 vCPUs (AMD EPYC), summing to 2.1 h.", "Together these used 46 vCPU-hours.", "These runs were for 3 cuts of its faces together."]}}